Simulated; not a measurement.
{"formula": "CuAl2Cr3Se8", "space_group": "R3m", "property": "magnetic ground state among collinear orders", "method": {"name": "r²SCAN", "program": "dft", "known_error": "On insulators without a U in our tests, it told rightly whether a magnet has a net moment or is an antiferromagnet in 124 of 135, missed measured ordered moments by 0.4 μB on average, and gave an order to 9 of 22 that really have none. Its competing phases and elements may have used one too. Put on one zero, their energies agreed within 0.13 meV per atom in nine of ten, but about one magnetic run in fifty ended in another state."}, "notes": ["The moments are spins alone, and a site's is that within a sphere whose radius is about 0.4 of its atom's shortest bond.", "A label such as Se1 counts that element's sites, in the structure's order."], "caution": "Some of these results are doubtful; see the notes after them.", "structure": {"cell": {"a": 7.423, "c": 18.18}, "sites": [["Cu", "3a", 0, 0, 0], ["Al", "3a", 0, 0, 0.2502], ["Al", "3a", 0, 0, 0.6331], ["Cr", "9b", 0.1715, 0.8285, 0.4578], ["Se", "3a", 0, 0, 0.383], ["Se", "3a", 0, 0, 0.8677], ["Se", "9b", 0.1576, 0.8424, 0.7124], ["Se", "9b", 0.178, 0.822, 0.2069]], "relaxed_in": "r²SCAN", "starting_structure": "a calculated one, made by putting other elements into a structure from the Materials Project or the Crystallography Open Database and relaxing it with the learned potential PET-OMat"}, "values": {"magnetic_order": "antiferromagnetic", "kind_of_order_is_decided_in_this_method": true, "net_moment_μB_per_formula_unit": 0.0, "site_moments_μB": {"Cr": [2.91, -2.91], "Se1": [0.06, -0.06], "Se2": [0.11, -0.11], "Se3": [0.08, -0.08], "Se4": [0.05, -0.05]}, "list_of_orders": [{"order": "the ground state's order (spins opposed in none of the Cr–Cr pairs at 3.60 Å, none at 3.82 Å and half at 6.43 Å)", "energy_meV_per_magnetic_atom": -6.3}, {"order": "spins opposed in none of the Cr–Cr pairs at 3.60 Å, 2/3 at 3.82 Å and 2/3 at 6.43 Å", "energy_meV_per_magnetic_atom": -1.1}, {"order": "parallel spins", "energy_meV_per_magnetic_atom": 0}, {"order": "spins opposed in none of the Cr–Cr pairs at 3.60 Å, 2/3 at 3.82 Å and half at 6.43 Å", "energy_meV_per_magnetic_atom": 1.5}]}, "ground_state": {"method": "r²SCAN", "program": "dft", "energy_above_hull_meV_per_atom": 7}, "notes_on_the_results": {"notes": ["By their coarse meshes of k-points, the list's energies can be several meV off.", "Spins are parallel out to 3.82 Å, and opposed in half of the Cr–Cr pairs at 6.43 Å and in half at 7.42 Å. The spins form alternating (001) layers, 6.1 Å apart.", "This is the lowest state found from ten collinear starts. The list's distances and energies, per Cr, are from rougher runs with fewer k-points, on the structure relaxed from parallel spins. With the full k-points, and relaxed only where that promised a gain, this state lies 6.2 meV per Cr below parallel spins. Relaxing this order promised next to no gain, so its structure is the one to which the parallel start relaxed. The list leaves out further states, from +16.0 up.", "Without a U, the gap in r²SCAN of a compound with moments on an open d shell can be several times too narrow."]}}